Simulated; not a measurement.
{"formula": "BaZn(BO3)F", "space_group": "P-6", "property": "point defect", "of": {"defect": "O vacancy"}, "method": {"name": "HSE06 supercell at one k-point, with the atoms held where r²SCAN left them after a search in PBEsol, and corrected for its size", "program": "VASP 6.6.1, with our DFT code for the band gap and the permittivities, and pydefect 0.10.1 for the correction", "known_error": "Seven anion vacancies' levels were 0.5 eV from measured ones on average."}, "notes": ["Charges from +2 to 0 were calculated, in a supercell of 56 atoms whose images lie 10.0 Å apart. There, at one mean-value k-point, away from Γ, VASP relaxed six defect structures with PBEsol, and then, with r²SCAN, the best at each charge that the defect held. A relaxation stops, often at its first step in the second functional, once it is predicted to gain under 4 meV more in the first or 8 meV in the second, and that gain is counted. One that runs out of steps may have up to 50 meV left. The size correction (after Kumagai and Oba) uses a static permittivity of 8.9 to 11.7 by axis.", "Only the nearest neighbours are listed, so longer bonds may be left out.", "The remaining notes are on the crystal's structure and ground state.", "The gap in r²SCAN is typically 20 to 30% too narrow, by our tests."], "caution": "Some of these results are doubtful; see the notes after them.", "structure": {"cell": {"a": 5.062, "c": 4.294}, "sites": [["Ba", "1a", 0, 0, 0], ["Zn", "1d", "1/3", "2/3", 0.5], ["B", "1f", "2/3", "1/3", 0.5], ["O", "3k", 0.3837, 0.074, 0.5], ["F", "1c", "1/3", "2/3", 0]], "relaxed_in": "r²SCAN", "starting_structure": "a measured one from the Crystallography Open Database"}, "values": {"host_band_gap_eV": 5.47, "stable_charges": [2, 0], "further_charges_may_be_stable": true, "transition_levels": [{"charges": "+2/0", "above_valence_band_eV": 3.03, "below_conduction_band_eV": 2.45}]}, "ground_state": {"method": "r²SCAN", "program": "our DFT code", "energy_above_hull_meV_per_atom": 8, "magnetic_order": "none"}, "notes_on_the_results": {"notes": ["VASP then ran HSE06 on three of the defect's structures and on the perfect cell, with the atoms held. Those are the states that were stable in r²SCAN or might become so, and the hybrid hasn't tested any other charge. The valence-band top is the perfect cell's highest level, moved by r²SCAN's step from its k-point to the true top, and the gap of 5.5 eV is HSE06's by our DFT code.", "As the Fermi level rises through the gap, the defect's charge goes from +2 to 0. (+2/0) lies 3.03 eV above the valence-band top and 2.45 eV below the conduction-band bottom. It takes more than one electron at once (negative U), and there the charge +1 lies 0.27 eV higher. No negative state was found to be stable in the gap.", "Counting from the valence-band top, the study from r²SCAN's energies, in the same gap, has (+2/0) at 2.94 eV.", "At a charge of +2, one F atom nearby moves 1.3 Å towards the site, and then has 1 Zn at 1.97 Å, 1 B at 2.48 Å and 2 Ba at 2.64 to 2.88 Å, while one other F atom moves 1.2 Å towards the site. At a charge of 0, its nearest B (at first 1.38 Å away) moves about 0.2 Å inwards.", "No run was made at a negative charge, since the search stops where PBEsol shows no level of the defect's own for more electrons, so such a state isn't ruled out.", "HSE06 often makes so wide a gap too narrow, by a few tenths of an eV or, in the widest, by over 2 eV, so levels may lie further from one edge or both than is given, and one just inside the true gap may be missed."]}, "run_times": {"this_property": ["Our DFT code, r²SCAN single point (7 atoms, 150 k-points): 5 s on 4 vCPUs (Intel Xeon 6975P-C).", "Our DFT code, HSE06 single point with band energies (7 atoms, 80 k-points, bands at 3 k-points): 20 s on 16 vCPUs (AMD EPYC).", "Our DFT code, r²SCAN single point with band energies (7 atoms, 252 k-points, bands at 4 k-points): 7 s on 4 vCPUs (AMD EPYC).", "Our DFT code, r²SCAN DFPT Γ-point phonons, permittivity and Born charges with their ground state (7 atoms, 150 k-points, further k-points of its own for the field's response): 10 s on 16 vCPUs (AMD EPYC).", "pydefect, finite-size charge corrections, 8 runs: 2 to 3 s each on 4 vCPUs, summing to 18 s.", "Its runs, timed or not, include those on the perfect crystal, and the semilocal search for the defect's structures."]}}